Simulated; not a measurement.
{"formula": "DyAuAl", "space_group": "Pnma", "property": "electric field gradients and quadrupole couplings", "method": {"name": "r²SCAN", "program": "our DFT code", "known_error": "These runs use's own PAW data, which differ from the ground state's."}, "notes": ["The gradients are for atoms at rest. Vzz is the tensor's principal value of largest size. A coupling is the size of eQVzz/h, for the isotope's tabulated quadrupole moment Q (Stone, IAEA, INDC(NDS)-0833, 2021).", "Spin–orbit coupling is left out, which can move the gradients at and beside Au. In our tests it moved some heavy elements' by next to nothing, and Bi's in Bi₂Se₃ by over half.", "In our tests on five metals of lanthanides with 4f in the core, each relaxed in both codes, our DFT code's and VASP's gradients at atoms other than the lanthanide and Pt differed by up to a quarter, and small ones and their asymmetries by more.", "Any hyperfine field from the 4f moments of Dy is left out.", "The remaining notes are on the crystal's structure and ground state.", "Dy is calculated as trivalent, with its 4f electrons held in the core, so their moment and levels are left out. Its PAW file is pslibrary's, regenerated with an added f projector that was set by agreement with VASP.", "The ground state's values with spin–orbit coupling are our DFT code's without it, plus the changes that VASP finds in r²SCAN, since our DFT code can't add it with our PAW files that hold 4f electrons in the core."], "caution": "Some of these results are doubtful; see the notes after them.", "values": {"sites": {"Dy": {"Vzz_1e21_V_per_m2": null}, "Au": {"Vzz_1e21_V_per_m2": 10.7, "asymmetry": 0.82, "Vzz_axis": "towards a neighbouring Al", "isotope": "197Au", "quadrupole_coupling_size_MHz": 141, "highest_NQR_line_MHz": 78.1}, "Al": {"Vzz_1e21_V_per_m2": 1.73, "asymmetry": 0.24, "isotope": "27Al", "quadrupole_coupling_size_MHz": 6.13, "highest_NQR_line_MHz": 1.82}}}, "structure": {"cell": {"a": 7.187, "b": 4.437, "c": 7.739}, "sites": [["Dy", "4c", 0.0083, 0.25, 0.1977], ["Au", "4c", 0.2871, 0.25, 0.9057], ["Al", "4c", 0.1729, 0.25, 0.5785]], "relaxed_in": "r²SCAN", "starting_structure": "a calculated one from the Materials Project"}, "ground_state": {"method": "r²SCAN", "program": "our DFT code", "energy_above_hull_meV_per_atom": 0, "magnetic_order_without_4f_moments": "none"}, "notes_on_the_results": {"notes": ["In 10²¹ V/m², Vzz comes out as +7.5 (asymmetry 0.40) at Dy. That isn't given as a value, since the 4f electrons are frozen as a round shell, which leaves out their own gradient.", "By Löwdin's projections in our DFT code, Au's d orbitals hold 9.50 electrons, and dxy + dx²−y² − (dxz + dyz)/2 − dz² is −0.02, with z along the axis of Vzz. These counts move charge from anions to cations, so they compare only between sites with like neighbours, and to about 0.03 electron. A positive imbalance makes Vzz more positive, but uneven p orbitals, which aren't counted, often outweigh it.", "The gradient at Au is less sure than the known error says. Those of linear gold(I) were 11 to 38% too small, and those of square-planar gold(III) up to 1.9 mm/s off, most of all where the measured one is near zero.", "At Al, a coarser mesh of k-points may change the gradient by up to a quarter, or by 0.04 × 10²¹ V/m² where it is small.", "Where the asymmetry is near 1, Vzz's sign and axis say little."]}, "run_times": {"this_property": ["Our DFT code, r²SCAN single point with electric field gradients (12 atoms, 770 k-points): 1.7 min on 4 vCPUs (Intel Xeon).", "Our DFT code, r²SCAN single point with electric field gradients on a coarser k-mesh as a check (12 atoms, 360 k-points): 37 s on 4 vCPUs (Intel Xeon).", "Our DFT code, r²SCAN single point (12 atoms, 360 k-points): 11 s on 16 vCPUs (AMD EPYC).", "Together these used 12 vCPU-minutes."]}}